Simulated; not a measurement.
{"formula": "CuPdSnS4", "space_group": "Imma", "property": "relaxed structure and formation energy", "method": {"name": "r²SCAN", "program": "dft", "known_error": "On compounds other than oxides and halides in our tests, it missed measured formation enthalpies by 0.06 eV per atom and volumes by 1.6% on average. Its competing phases and elements may have used any of our builds. Put on one zero, their energies agreed within 0.13 meV per atom in nine of ten, but about one magnetic run in fifty ended in another state."}, "notes": ["A learned potential took the relaxation's first steps, and DFT finished it. No distortion of lower symmetry was looked for, except any that an order of spins or orbitals brings, so the crystal may be unstable against one.", "The values with spin–orbit coupling rest on a further run, with no atom moved and the spins started along c. All the others leave it out.", "The hull is built from a list of measured and predicted phases of these elements, in the same method. Most of those were relaxed by a learned potential and then loosely by DFT, which in a few left the potential's cell as it was.", "In our tests the cohesive energies of 22 transition metals missed by 0.4 eV per atom on average, and a compound carries its elements' errors in proportion.", "The states at the Fermi level are averaged over about 0.1 eV.", "A label such as S1 counts that element's sites, in the structure's order.", "Our list of phases has no other structure of this formula, so none was compared."], "caution": "Some of these results are doubtful; see the notes after them.", "structure": {"cell": {"a": 7.278, "b": 7.322, "c": 10.045}, "sites": [["Cu", "4e", 0, 0.25, 0.6345], ["Pd", "4c", 0.25, 0.25, 0.25], ["Sn", "4a", 0, 0, 0], ["S", "8h", 0, 0.0176, 0.2511], ["S", "8i", 0.2485, 0.25, 0.0092]], "relaxed_in": "r²SCAN", "before_relaxation": {"source": "a calculated one from the Alexandria database", "space_group": "Imma", "cell": {"a": 7.341, "b": 7.366, "c": 10.154}, "sites": [["Cu", "4e", 0, 0.25, 0.6351], ["Pd", "4c", 0.25, 0.25, 0.25], ["Sn", "4a", 0, 0, 0], ["S", "8h", 0, 0.0199, 0.2511], ["S", "8i", 0.2493, 0.25, 0.0089]]}}, "values": {"formation_energy_eV_per_atom": -0.423, "energy_above_hull_meV_per_atom": 22, "cohesive_energy_eV_per_atom": 3.72, "band_gap_eV": 0.0, "states_at_fermi_level_per_eV_per_atom": 0.27, "unenhanced_sommerfeld_coefficient_mJ_per_K2_per_mol_of_atoms": 0.63, "density_g_per_cm3": 5.17, "volume_Å3_per_atom": 19.12, "magnetic_order": "antiferromagnetic", "kind_of_order_is_decided_in_this_method": false, "net_moment_μB_per_formula_unit": 0.0, "formation_energy_with_spin_orbit_eV_per_atom": -0.42, "band_gap_with_spin_orbit_eV": 0.0, "states_at_fermi_level_with_spin_orbit_per_eV_per_atom": 0.27, "dimensions_of_bonding": 3, "is_polar": false, "nearest_neighbours_Å": {"Cu–S": 2.27, "Pd–S": 2.42, "Sn–S": 2.53}, "neighbours": {"Cu": "4 S (2 at 2.27 and 2 at 2.33 Å) [CuS₄ tetrahedron, angles 103 to 119°]", "Pd": "6 S (2 at 2.42 and 4 at 2.49 Å) [PdS₆ octahedron, angles 86 to 94°]", "Sn": "6 S (2 at 2.53 and 4 at 2.58 Å) [SnS₆ octahedron, angles 86 to 94°]", "S1": "1 Cu at 2.27 Å, 2 Pd at 2.49 Å and 1 Sn at 2.53 Å", "S2": "1 Cu at 2.33 Å, 1 Pd at 2.42 Å and 2 Sn at 2.58 Å"}, "shortest_distances_of_other_pairs_Å": {"Pd–Sn": 3.6, "Pd–Pd": 3.64, "Sn–Sn": 3.66}, "lowest_mixture_of_other_formulas": [{"formula": "Cu3SnS4", "space_group": "I-42m", "share_of_atoms": 0.381, "formation_energy_eV_per_atom": -0.435, "structure_is_from": "Alexandria"}, {"formula": "SnS2", "space_group": "P-3m1", "share_of_atoms": 0.286, "formation_energy_eV_per_atom": -0.492, "structure_is_from": "the Materials Project"}, {"formula": "PdS", "space_group": "P4_2/m", "share_of_atoms": 0.191, "formation_energy_eV_per_atom": -0.467, "structure_is_from": "the Materials Project"}, {"formula": "PdS2", "space_group": "Pbca", "share_of_atoms": 0.143, "formation_energy_eV_per_atom": -0.344, "structure_is_from": "the Materials Project"}], "energy_above_that_mixture_meV_per_atom": 22}, "notes_on_the_results": {"notes": ["Through its 4 S, Cu shares corners with 6 Pd and 6 Sn. Through its 6 S, Pd shares edges with 2 Pd and 4 Sn, and corners with 6 Cu. Through its 6 S, Sn shares edges with 4 Pd and 2 Sn, and corners with 6 Cu.", "The formation energy is relative to fcc Cu, fcc Pd (ferromagnetic in r²SCAN, unlike the real metal; the moments lower that metal by about 10 meV per Pd atom), grey Sn and orthorhombic S₈.", "The magnetic order is undecided, since the lowest states are too close to rank with confidence. Only some starts reach its moments, and DFT often gives such a metal moments that the real one lacks, so this one's may not be real.", "Its electrons could fill whole bands, but these overlap the next by at least 0.73 eV."]}, "run_times": {"relaxation_and_ground_state": ["The learned potential PET-MAD, first guess at the structure, which DFT may not use (14 atoms): 15 s on 4 vCPUs (AMD EPYC).", "r²SCAN single point, 6 runs (14 atoms): from 9 s (5×5×5 k-mesh, light settings) to 25 s (5×5×5 k-mesh, spin-polarised, light settings) on 4 vCPUs (AMD EPYC), summing to 1.7 min.", "r²SCAN single point, 9 runs: from 11 s (14 atoms, 7×7×7 k-mesh) to 49 s (28 atoms, 192 k-points, spin-polarised) on 16 vCPUs (AMD EPYC), summing to 3.5 min.", "r²SCAN relaxation, 2 runs (14 atoms, 5 steps): 11 s (5×5×5 k-mesh) and 21 s (384 k-points) on 16 vCPUs (AMD EPYC).", "r²SCAN single point with band energies (28 atoms, 192 k-points, bands at 149 k-points, spin-polarised): 2.3 min on 16 vCPUs (AMD EPYC).", "r²SCAN single point with density of states, 2 runs (28 atoms, 32 k-points, 256-point k-mesh for the density of states, spin-polarised): 49 to 60 s each on 16 vCPUs (AMD EPYC).", "r²SCAN+SOC single point with density of states (28 atoms, 32 k-points, 256-point k-mesh for the density of states): 3.1 min on 16 vCPUs (AMD EPYC).", "Together these used 3.1 vCPU-hours."]}}